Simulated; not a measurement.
{"formula": "ScPtCuAu", "space_group": "I-4m2", "property": "orbital make-up of the electronic states", "method": {"name": "r²SCAN, with Löwdin's projections of the states", "program": "our DFT code", "known_error": "In our tests on 61 crystals, our DFT code and VASP agreed within 0.05 eV on a centre and 1 point on a share nine times in ten, but another choice of orbitals often changes a share by 10 to 60% of itself, and typically moves a centre by 0.1 eV, or by 0.3 for an early metal's d and 0.7 for a metal's p."}, "notes": ["Our DFT code projects the states on free atoms' orbitals, made orthogonal by Löwdin's method, and our own script averages over energy, so counts and shares are approximate.", "A shell's centre is the mean energy of the middle 80% of its filled states, over all its element's atoms, and its marks are the means around their 10% and 90% points. Its count includes its share of the bonds, so a formally empty shell has one too.", "Energies are from the Fermi level, and states are counted down to −12 eV, or −17 for Sc 3d. A shell may have gaps between its marks, so its centre is a mean and needn't be a level. Weight in a distant band can pull a mark far out, and the centre too.", "Densities of states are of both spins, and are converged to about 5%, except beside narrow peaks and in dips. Those at the Fermi level are averaged over about 0.1 eV, so beside a steep edge they take in its tail.", "The rest of the states lies in shells that aren't named, such as most elements' outer s, or in no orbital, as between the atoms. Most metals' empty p shells aren't projected on, so their neighbours' counts and shares take in part of that weight.", "The d shell of Sc is wide enough to take in part of the neighbours' states, so its weight in the filled states and at the Fermi level can be too high.", "These states are calculated without spin–orbit coupling, which would split Au 5d and Pt 5d."], "values": {"filled_shells": {"Sc 3d": {"electrons_per_atom": 1.9, "centre_eV": -3.03, "lower_mark_eV": -6.2, "upper_mark_eV": -0.4}, "Pt 5d": {"electrons_per_atom": 9.1, "centre_eV": -3.54, "lower_mark_eV": -5.9, "upper_mark_eV": -2.0}, "Cu 3d": {"electrons_per_atom": 9.7, "centre_eV": -2.96, "lower_mark_eV": -4.4, "upper_mark_eV": -2.0}, "Au 5d": {"electrons_per_atom": 9.6, "centre_eV": -5.49, "lower_mark_eV": -6.5, "upper_mark_eV": -3.1}}, "states_at_the_fermi_level_per_eV_per_atom": 0.36, "mean_states_per_eV_per_atom_in_ranges_from_the_fermi_level": {"−1.5 to 0 eV": 0.33, "−0.3 to 0 eV": 0.34, "0 to 0.3 eV": 0.37, "0 to 1.5 eV": 0.53}, "shares_at_the_fermi_level_percent": {"Sc 3d": 44, "Pt 5d": 9, "Cu 3d": 5, "Au 5d": 3, "the rest": 39}, "states_at_the_fermi_level_per_eV_per_atom_of_its_element": {"Sc 3d": 0.64, "Pt 5d": 0.12, "Cu 3d": 0.07, "Au 5d": 0.044}}, "structure": {"cell": {"a": 3.986, "c": 7.934}, "sites": [["Sc", "2a", 0, 0, 0], ["Pt", "2c", 0, 0.5, 0.25], ["Cu", "2b", 0, 0, 0.5], ["Au", "2d", 0, 0.5, 0.75]], "relaxed_in": "r²SCAN", "starting_structure": "a calculated one from the Alexandria database"}, "ground_state": {"method": "r²SCAN", "program": "our DFT code", "energy_above_hull_meV_per_atom": 87, "magnetic_order": "none"}, "notes_on_the_results": {"notes": ["Within 1.5 eV of the Fermi level the density of states, per eV and atom and averaged over about 0.1 eV, is highest (0.86) at +1.35 eV. Within 1.5 eV of the Fermi level it is lowest (0.28) at −0.60 eV."]}, "run_times": {"this_property": ["Our DFT code, r²SCAN single point with density of states (4 atoms, 10×10×10 k-mesh, 18×18×18 k-mesh for the density of states): 44 s on 4 vCPUs (Intel Xeon)."]}}